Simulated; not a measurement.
{"formula": "Y6MnSi2S14", "space_group": "P3", "property": "lattice thermal conductivity", "of": {"temperature_K": 600}, "method": {"name": "the phonons' Boltzmann equation with three-phonon, four-phonon and isotope scattering but none by spins, and wave-like tunnelling between branches, on forces from r²SCAN", "program": "The DFT code, phono3py 4.13 and FourPhonon 1.3, with our own scripts for the force constants", "known_error": "In our test of r²SCAN near 300 K on 7 crystals with such strongly damped phonons, it was typically a factor of 1.4 from the measured value, and mostly too low. None of those was a metal or a magnet, or held hydrogen."}, "notes": ["The crystal is taken as perfectly ordered, and any mixing of its elements on one kind of site, as in a solid solution, would usually lower the conductivity, and greatly if their masses differ widely.", "The conductivity is a mean over directions, for the perfect lattice as it is at 0 K, whether or not that survives to this temperature.", "The force constants were fitted to the forces in 48 randomly displaced supercells, with Born charges found by perturbation theory with PBEsol+U, on the crystal as relaxed in that, with a U of 3.9 eV on Mn.", "The strongest bonds set the cubic forces' share, which says little of a loosely held atom.", "The carriers' medians are weighted by the heat that each mode carries, and that of the free path needn't be the product of the other two. These medians follow whichever modes still carry the heat, so more scattering can raise them.", "Branches are counted from the lowest at each wavevector.", "The phonons' mesh has 275 wavevectors, and a listed mode's share of the heat is that of all its equivalent wavevectors together. The modes nearest Γ also stand for the longer waves that the mesh misses, so their shares, and those of the lowest frequencies, depend on the mesh.", "Tunnelling between branches is in the conductivity, and is left out of the shares of the heat and of the medians.", "An element's sites are numbered in the order in which the structure lists them.", "The heat capacity and the diffusivity too are the vibrations' alone.", "Wavevectors q are in the reciprocal axes of the conventional cell.", "The remaining notes are on the crystal's structure and ground state.", "r²SCAN can choose the wrong magnetic order, or give one to a crystal that really has none."], "caution": "Some of these results are doubtful; see the notes after them.", "structure": {"cell": {"a": 9.864, "c": 5.675}, "sites": [["Y", "3d", 0.1296, 0.3573, 0], ["Y", "3d", 0.3586, 0.229, 0.5053], ["Mn", "1a", 0, 0, 0.2815], ["Si", "1b", "1/3", "2/3", 0.4115], ["Si", "1c", "2/3", "1/3", 0.9192], ["S", "1b", "1/3", "2/3", 0.7812], ["S", "1c", "2/3", "1/3", 0.2883], ["S", "3d", 0.0909, 0.2503, 0.527], ["S", "3d", 0.1066, 0.5841, 0.2637], ["S", "3d", 0.2498, 0.1569, 0.0433], ["S", "3d", 0.5222, 0.1069, 0.77]], "relaxed_in": "r²SCAN", "starting_structure": "a calculated one from the Materials Project"}, "values": {"conductivity_W_per_m_K": 1.1, "conductivity_by_axis_W_per_m_K": {"a": 1.1, "b": 1.1, "c": 1.1}, "isotopically_pure_conductivity_W_per_m_K": 1.1, "conductivity_in_100_nm_grains_W_per_m_K": 0.96, "conductivity_by_axis_within_one_100_nm_grain_W_per_m_K": {"a": 0.94, "b": 0.94, "c": 1.0}, "frequency_below_which_heat_is_carried_in_100_nm_grains_cm-1": {"50%": 47, "90%": 112}, "percent_of_heat_by_the_lowest_three_branches_in_100_nm_grains": 77, "lattice_thermal_diffusivity_mm2_per_s": 0.58, "isochoric_heat_capacity_MJ_per_m3_K": 1.93, "heat_carriers": {"median_free_path_nm": 16, "median_speed_km_per_s": 3.1, "median_lifetime_ps": 4.5, "percent_of_heat_capacity_that_carries_half_the_heat": 0.34}, "frequency_below_which_heat_is_carried_cm-1": {"50%": 44, "90%": 97}, "percent_of_heat_by_frequency_cm-1": {"0 to 40": 35, "40 to 60": 41, "60 to 80": 10, "80 to 100": 5, "100 to 120": 2, "120 to 140": 1, "140 to 160": 2, "over 160": 4}, "percent_of_heat_by_branch": {"1": 25, "2": 28, "3": 28, "4": 4, "5": 3, "6": 2, "7 to 69": 11}, "modes_that_carry_the_most_heat": [{"branch": 3, "at": "q = (1/5, 0, 0)", "equivalent_wavevectors": 6, "frequency_cm-1": 44, "speed_km_per_s": 5.3, "lifetime_ps": 7.6, "percent_of_heat": 10.8}, {"branch": 1, "at": "q = (1/5, 0, 0)", "equivalent_wavevectors": 6, "frequency_cm-1": 25, "speed_km_per_s": 3.1, "lifetime_ps": 12, "percent_of_heat": 5.8}, {"branch": 2, "at": "q = (1/5, 0, 0)", "equivalent_wavevectors": 6, "frequency_cm-1": 27, "speed_km_per_s": 3.3, "lifetime_ps": 9.8, "percent_of_heat": 5.3}, {"branch": 3, "at": "q = (1/5, 0, 1/11)", "equivalent_wavevectors": 6, "frequency_cm-1": 55, "speed_km_per_s": 5.4, "lifetime_ps": 4.3, "percent_of_heat": 4.9}, {"branch": 3, "at": "q = (0, 0, 1/11)", "equivalent_wavevectors": 2, "frequency_cm-1": 28, "speed_km_per_s": 5.1, "lifetime_ps": 16, "percent_of_heat": 4.5}, {"branch": 3, "at": "q = (0, 1/5, 1/11)", "equivalent_wavevectors": 6, "frequency_cm-1": 54, "speed_km_per_s": 5.3, "lifetime_ps": 3.2, "percent_of_heat": 3.5}, {"branch": 2, "at": "q = (0, 1/5, 1/11)", "equivalent_wavevectors": 6, "frequency_cm-1": 32, "speed_km_per_s": 3.2, "lifetime_ps": 8.6, "percent_of_heat": 3.5}, {"branch": 2, "at": "q = (1/5, 0, 1/11)", "equivalent_wavevectors": 6, "frequency_cm-1": 30, "speed_km_per_s": 3.1, "lifetime_ps": 7.8, "percent_of_heat": 2.9}], "heat_capacity_weighted_anharmonic_linewidth_percent_of_frequency": 4.5, "cubic_forces_at_classical_thermal_displacements_percent_of_harmonic": 23, "four_phonon_percent_of_heat_carrying_phonons_scattering": 11, "tunnelling_percent_of_conductivity": 31}, "ground_state": {"method": "r²SCAN", "program": "dft", "energy_above_hull_meV_per_atom": 0, "magnetic_order": "antiferromagnetic"}, "notes_on_the_results": {"notes": ["The forces are those of the antiferromagnetic state that was calculated, at 0 K. Its spins then have less symmetry than the crystal, so the fit averages the force constants over their domains, and misses the harmonic forces by 0.4%. Heat that the spins carry is left out, and so is their scattering of phonons. That scattering would lower the lattice's part, above all where the spins are disordered. In our test at 300 K, MnF₂, MnO and MnTe, and NiO and Fe₂O₃ with a U, came out at 0.7 to 1.4 times their measured conductivities, but Cr₂O₃ at 3.4 times.", "The conductivity would be 9% higher without four-phonon scattering, and unchanged in the relaxation-time approximation.", "Our own correction for the longest sound waves, which phono3py's mesh samples poorly, gives 14% of the conductivity.", "The grains' walls are taken to scatter every phonon. The conductivity in grains includes 0.35 W/(m K) of tunnelling, which was calculated again with the walls' scattering added to the modes' widths. The values by axis within one grain include tunnelling.", "Tunnelling isn't calculated again for the mean values without four-phonon scattering and with one isotope of each element, but is held at 0.35 W/(m K).", "By the fitted force constants, the lowest optical mode at Γ is 63 cm⁻¹, moving the atoms mostly perpendicular to c, with 74% of its kinetic energy on Y (38% on Y1 and 37% on Y2) and 24% on S; and the lowest mode of the waves that double the cell, at M, is 55 cm⁻¹, moving the atoms mostly perpendicular to c, with 59% of its kinetic energy on Y (35% on Y2 and 24% on Y1) and 31% on S. A mode can be low because its atoms are heavy, so these shares needn't show which atom is held most loosely.", "At 600 K its phonons are strongly damped. Heat then also shifts their frequencies, which is left out, and can change the value by a third or more.", "A separate calculation of its harmonic spectrum, by frozen waves, found no imaginary mode at its own wavevectors.", "The remaining notes are on the crystal's structure and ground state.", "Without a U, the gap in r²SCAN of a compound with moments on an open d shell can be several times too narrow."]}, "run_times": {"this_property": ["Drawing of randomly displaced supercells: 5 s on 4 vCPUs (AMD EPYC).", "r²SCAN single point, 52 runs (spin-polarised): from 32 s (138 atoms, 2 k-points) to 7.8 min (230 atoms, 2×2×2 k-mesh) on 16 vCPUs, summing to 87 min.", "PBEsol+U single point, 2 runs (46 atoms, spin-polarised): 18 s (12 k-points) and 46 s (48 k-points) on 16 vCPUs (AMD EPYC).", "PBEsol+U relaxation (46 atoms, 12 k-points, spin-polarised, 7 steps): 46 s on 16 vCPUs (AMD EPYC).", "PBEsol+U single point with band energies, 3 runs (46 atoms, 48 k-points, spin-polarised): from 95 s (bands at 15 k-points) to 2.8 min (bands at 82 k-points) on 16 vCPUs (AMD EPYC), summing to 6.2 min.", "PBEsol+U DFPT permittivity and Born charges with their ground state (46 atoms, 3×3×3 k-mesh, further k-points of its own for the field's response, spin-polarised): 8.1 min on 16 vCPUs (Intel Xeon).", "phono3py and FourPhonon, phonon Boltzmann transport with three-phonon scattering and randomly sampled four-phonon processes, after a fit of force constants to given forces (23 atoms, 275 three-phonon q-points): 7.1 min on 16 vCPUs (AMD EPYC).", "Together these used 29 vCPU-hours."]}}